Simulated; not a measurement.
{"formula": "VMnAs", "space_group": "Pnma", "property": "Bader charges", "method": {"name": "r²SCAN, with Bader's analysis of the density", "program": "our DFT code", "known_error": "In our tests on over 100 crystals, our DFT code's and VASP's mean charges of an element differed by 0.01 e in the median, and by about 0.3 e at most, in perchlorates, where our DFT code's match a calculation with all the electrons."}, "notes": ["A Bader charge is not an oxidation state: in a salt it's usually smaller, and in an alloy it also counts how the atoms share the space.", "Our own script averages the atoms' charges, and gives any maximum of the density on a bond between two like atoms of a non-metal or metalloid to those atoms.", "Electrons between the atoms, as in an electride, count as an atom's unless the density has a maximum there.", "The remaining notes are on the crystal's structure and ground state.", "r²SCAN can give a metal moments that are too large, or that the real one lacks, and can choose the wrong order.", "r²SCAN's large moments on V or Mn made several metals' volumes over 5% too large in our tests."], "caution": "The crystal's structure or ground state is in some doubt; see the notes after the results.", "values": {"mean_charges_e": {"V": 1.01, "Mn": 0.41, "As": -1.42}, "mean_basin_volumes_Å3": {"V": 11.5, "Mn": 12.1, "As": 20.3}}, "structure": {"cell": {"a": 6.184, "b": 3.846, "c": 7.391}, "sites": [["V", "4c", 0.0413, 0.25, 0.1858], ["Mn", "4c", 0.1377, 0.25, 0.551], ["As", "4c", 0.237, 0.25, 0.8696]], "relaxed_in": "r²SCAN", "starting_structure": "a calculated one from the Open Quantum Materials Database"}, "ground_state": {"method": "r²SCAN", "program": "our DFT code", "energy_above_hull_meV_per_atom": 66, "magnetic_order": "ferrimagnetic"}, "notes_on_the_results": {"notes": ["The remaining notes are on the crystal's structure and ground state.", "The crystal lies 66 meV per atom above another structure of this formula, a measured one (COD 1008988) in space group P4/nmm."]}, "run_times": {"this_property": ["Our DFT code, r²SCAN single point with Bader charges (12 atoms, 480 k-points, spin-polarised): 68 s on 16 vCPUs (Intel Xeon)."]}}